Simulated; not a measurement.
{"formula": "SnGeS3", "space_group": "P2_1/c", "property": "relaxed structure and ground state", "method": {"name": "vdW-DF2", "program": "VASP 6.6.1", "in_general": "The crystal is relaxed with density functional theory in VASP, a plane-wave PAW code, using vdW-DF2, a nonlocal van der Waals functional, with spin. DFT starts from a learned potential's guess (PET-MAD or PET-OMat) where that lies near the starting structure, and from the starting structure too where the guess goes far. A few collinear magnetic orders are tried wherever a moment survives, and the relaxation keeps the starting symmetry unless such an order lowers it. All this is at 0 K, for perfectly ordered crystals, without zero-point energy, spin–orbit coupling or a Hubbard U. VASP gives the energies, forces and stresses, and our own optimiser moves the atoms and the cell, with the stress corrected for the finite cutoff."}, "values": {"volume_Å3_per_atom": 28.46, "density_g_per_cm3": 3.36, "formation_energy_eV_per_atom": -0.454, "band_gap_eV": 1.35, "least_direct_gap_eV": 1.47, "magnetic_order": "none"}, "structure": {"cell": {"a": 7.595, "b": 10.942, "c": 7.126, "beta": 106.05}, "sites": [["Sn", "4e", 0.1287, 0.0652, 0.2821], ["Ge", "4e", 0.315, 0.7167, 0.4901], ["S", "4e", 0.0564, 0.6684, 0.9089], ["S", "4e", 0.2224, 0.5191, 0.4273], ["S", "4e", 0.4893, 0.2261, 0.6937]], "relaxed_in": "vdW-DF2", "starting_structure": "a measured one from the Crystallography Open Database", "before_relaxation": {"space_group": "P2_1/c", "cell": {"a": 7.27, "b": 10.197, "c": 6.846, "beta": 105.34}, "sites": [["Sn", "4e", 0.1247, 0.0815, 0.2738], ["Ge", "4e", 0.3189, 0.7084, 0.4967], ["S", "4e", 0.0519, 0.6783, 0.9191], ["S", "4e", 0.2241, 0.5054, 0.4132], ["S", "4e", 0.4874, 0.2158, 0.6856]]}}, "measured": ["Measured at an unlisted temperature: a = 7.270 Å, b = 10.197 Å, c = 6.846 Å and β = 105.34° (Sejkora et al., European Journal of Mineralogy, 2001; COD 9005509). The relaxed volume is 16.3% larger. In the measured cell, the relaxed fractional coordinates put every atom within 0.18 Å of its measured place."], "notes_on_the_results": {"notes": ["Relaxed SnGeS₃: space group P2_1/c, 20 atoms in the primitive cell, 28.46 Å³ per atom, 3.36 g/cm³", "Neighbours: Sn has 4 S at 2.72 to 3.13 Å [SnS₄, all to one side, with angles of 76 to 167°; 1 more S at 3.36 Å]. Ge has 4 S at 2.27 to 2.33 Å [GeS₄ tetrahedron, angles 101 to 120°]. S1 has 1 Ge at 2.27 Å and 2 Sn at 2.82 and 3.13 Å. S2 has 1 Ge at 2.28 Å and 2 Sn at 2.72 and 2.96 Å. S3 has 2 Ge at 2.32 and 2.33 Å (103° apart). The shortest Ge–Ge distance is 3.64 Å and Sn–Ge 3.77 Å.", "The strongest bonds, judged by their lengths, form layers, and the shortest contact between those is Sn–S at 3.75 Å.", "DFT ends in this structure both from the starting structure and from a learned potential's guess.", "Formation energy: −0.454 eV per atom, from grey Sn (space group Fd-3m), Ge (space group Fd-3m) and orthorhombic S₈ (space group Fddd).", "Magnetism: no moments survive from a start with parallel spins.", "Band gap (vdW-DF2): 1.35 eV, indirect, from the zone-boundary point k = (0.5, 0, 0) to Γ. The least direct gap is 1.47 eV, at Γ. Here k is in the reciprocal axes of the conventional cell."]}, "run_times": {"this_calculation": ["VASP, vdW-DF2 single point, 2 runs (20 atoms, spin-polarised, light settings): 77 s (8 k-points) and 88 s (12 k-points) on 32 vCPUs (AMD EPYC).", "The learned potential PET-OMat, finite-difference Hessian to precondition DFT's relaxation, 4 runs (20 atoms): 11 to 13 s each on 4 vCPUs (AMD EPYC), summing to 46 s.", "VASP, vdW-DF2 relaxation, 4 runs (20 atoms): from 3.0 min (8 k-points, 3 steps) to 8.6 min (40 k-points, 3 steps) on 32 vCPUs (AMD EPYC), summing to 29 min.", "VASP, vdW-DF2 single point with band energies (20 atoms, 20 k-points, bands at 70 k-points): 10 min on 32 vCPUs (AMD EPYC).", "Together these used 22 vCPU-hours."]}}